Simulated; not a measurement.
{"formula": "YZrSi", "space_group": "P4/nmm", "property": "orbital make-up of the electronic states", "method": {"name": "r²SCAN, with Löwdin's projections of the states", "program": "our DFT code", "known_error": "In our tests on 61 crystals, our DFT code and VASP agreed within 0.05 eV on a centre and 1 point on a share nine times in ten, but another choice of orbitals often changes a share by 10 to 60% of itself, and typically moves a centre by 0.1 eV, or by 0.3 for an early metal's d and 0.7 for a metal's p."}, "notes": ["Our DFT code projects the states on free atoms' orbitals, made orthogonal by Löwdin's method, and our own script averages over energy, so counts and shares are approximate.", "A shell's centre is the mean energy of the middle 80% of its filled states, over all its element's atoms, and its marks are the means around their 10% and 90% points. Its count includes its share of the bonds, so a formally empty shell has one too.", "Energies are from the Fermi level, and states are counted down to −17 eV. A shell may have gaps between its marks, so its centre is a mean and needn't be a level. Weight in a distant band can pull a mark far out, and the centre too.", "Densities of states are of both spins, and are converged to about 5%, except beside narrow peaks and in dips. Those at the Fermi level are averaged over about 0.1 eV, so beside a steep edge they take in its tail.", "The rest of the states lies in shells that aren't named, such as most elements' outer s, or in no orbital, as between the atoms. Most metals' empty p shells aren't projected on, so their neighbours' counts and shares take in part of that weight.", "The d shell of Y is wide enough to take in part of the neighbours' states, so its weight in the filled states and at the Fermi level can be too high."], "caution": "The crystal's structure or ground state is in some doubt; see the notes after the results.", "values": {"filled_shells": {"Y 4d": {"electrons_per_atom": 2.0, "centre_eV": -1.79, "lower_mark_eV": -5.7, "upper_mark_eV": -0.3}, "Zr 4d": {"electrons_per_atom": 3.1, "centre_eV": -1.47, "lower_mark_eV": -4.3, "upper_mark_eV": -0.3}, "Si 3p": {"electrons_per_atom": 3.2, "centre_eV": -2.23, "lower_mark_eV": -3.6, "upper_mark_eV": -0.8}}, "states_at_the_fermi_level_per_eV_per_atom": 0.71, "mean_states_per_eV_per_atom_in_ranges_from_the_fermi_level": {"−1.5 to 0 eV": 0.77, "−0.3 to 0 eV": 0.79, "0 to 0.3 eV": 0.71, "0 to 1.5 eV": 0.63}, "shares_at_the_fermi_level_percent": {"Zr 4d": 47, "Y 4d": 35, "Si 3p": 10, "the rest": 8}, "states_at_the_fermi_level_per_eV_per_atom_of_its_element": {"Y 4d": 0.74, "Zr 4d": 1.0, "Si 3p": 0.21}}, "structure": {"origin_choice": 2, "cell": {"a": 4.183, "c": 7.839}, "sites": [["Y", "2c", 0.25, 0.25, 0.3488], ["Zr", "2a", 0.75, 0.25, 0], ["Si", "2c", 0.25, 0.25, 0.7436]], "relaxed_in": "r²SCAN", "starting_structure": "a calculated one from the Alexandria database"}, "ground_state": {"method": "r²SCAN", "program": "our DFT code", "energy_above_hull_meV_per_atom": 44, "magnetic_order": "ferrimagnetic", "kind_of_order_is_decided_in_this_method": false}, "notes_on_the_results": {"notes": ["Within 1.5 eV of the Fermi level the density of states, per eV and atom and averaged over about 0.1 eV, is highest (1.89) at −0.65 eV. It stays above half of that from −0.83 to −0.53 eV. Within 1.5 eV of the Fermi level it is lowest (0.26) at −1.25 eV.", "The remaining notes are on the crystal's structure and ground state.", "The magnetic order is undecided, since the lowest states are too close to rank with confidence. DFT often gives a metal weak moments that the real one lacks, so this one's may not be real."]}, "run_times": {"this_property": ["Our DFT code, r²SCAN single point with density of states (6 atoms, 405 k-points, 2,304-point k-mesh for the density of states, spin-polarised): 26 s on 16 vCPUs (AMD EPYC)."]}}